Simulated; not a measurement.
{"material": "amorphous Al₀.₉Pr₀.₁O₁.₅ on GaN", "family": "amorphous insulators on GaN and silicon carbide", "design": {"channel": "GaN", "host": "Al", "guest": "Pr", "share": 0.1, "nitrogen": 0}, "what": "one periodic stack of amorphous Al₀.₉Pr₀.₁O₁.₅ and GaN(0001), with two interfaces", "formula": "Al45Ga120Pr5H18N120O84", "method": "Quenched from the melt with the learned potential PET-MAD, and partly relaxed in r²SCAN (our DFT code) with the channel's inner planes held. The barriers use this stack's line-up, HSE06 edges for the channel, and dielectric-dependent PBE0 edges for the vibrating glass. The channel is two mirrored halves, whose backs are capped with hydrogen and face each other across a gap.", "check_against_measurements": {"summary": "Barriers for holes were compared with 18 photoemission values from three groups, mostly of simple oxides on GaN. A change of insulator within one group's values was 0.63 eV off, against 1.03 eV for predicting no change, but among the metal oxides alone it was hardly better than predicting no change. Barriers for electrons failed the same check (1.6 eV off, no better than no change), and oxynitrides, the interface's own dipole and the other properties are unchecked.", "properties": {"barrier for holes": {"bar": "missed, with an error in a change of 0.63 eV, where 0.5 was allowed and predicting no change gives 1.03", "least_change_taken_as_resolved": "0.65 eV"}}, "failed": {"barrier for electrons": "an error in a change of 1.63 eV, against a bar of 0.50 and 1.60 for predicting no change"}}, "known_limit": "Against 12 measured cases on GaN and SiC, ten of this method's conduction edges were within about 0.8 eV, as often high as low. MgO's was about 3 eV too low, and that of an oxide of Al and Ti 1.5 eV too high. So a change in the barrier for electrons between insulators was no better than predicting none. Where our DFT code holds a lanthanide's 4f shell in the core, it uses pslibrary's PAW files with an added f projector. That projector was set by agreement with VASP, so a repeat in VASP isn't wholly independent.", "caveats": ["The learned potential treated Pr as La. DFT has Pr with its 4f shell in the core, so the edges leave out any 4f levels.", "By our own rule, a cell is partly crystallised if its cations' strongest Bragg peak is over half a perfect crystal's. Glassy ones have 0.15 to 0.4 of it, and some lie between.", "The hybrid's gaps of these glasses can miss those of real films by about 2 eV either way. Silica's is 9.9 eV against a measured 8.9 (Afanas'ev and Stesmans, 2000), and MgO's barriers on GaN are 2.3 eV for holes and 0.1 for electrons, against a measured 1.2 and 2.8 (Supardan and colleagues, 2019)."], "against_photoemission": "This very pair wasn't compared. In the check's Al₂O₃ on GaN, the insulator's conduction edge over the channel's valence edge is 0.13 eV above the median of 3 series of measurements (whose values span 0.8 eV), and the barrier for holes is within 0.1 eV of the median of 2 series of measurements (whose values span 0.8 eV). This design may miss by another amount.", "quench_ps": 13.8, "partly_crystallised": false, "strongest_bragg_peak_of_the_cations": 0.155, "barriers_ev": {"electrons": 2.842, "holes": 0.992}, "r2scan_gap_at_one_k_point_ev": 1.746, "largest_force_left_ev_angstrom": 0.065, "structure_from_learned_potential": {"lattice_angstrom": [[9.567, 5.524, 0.0], [-9.567, 5.524, 0.0], [0.0, 0.0, 47.337]], "sites_fractional": [["Ga", 0.9991, 0.5068, 0.591], ["Ga", 0.1706, 0.8404, 0.5951], ["Ga", 0.0035, 0.005, 0.5926], ["Ga", 0.1626, 0.34, 0.5925], ["Ga", 0.3351, 0.6707, 0.5938], ["Ga", 0.3321, 0.1739, 0.5937], ["Ga", 0.4973, 0.5052, 0.593], ["Ga", 0.6684, 0.8397, 0.5919], ["Ga", 0.4994, 0.0013, 0.59], ["Ga", 0.6649, 0.3355, 0.5885], ["Ga", 0.8255, 0.6655, 0.5929], ["Ga", 0.8326, 0.1732, 0.5903], ["N", 0.1706, 0.6743, 0.58], ["N", 0.3346, 0.0085, 0.5794], ["N", 0.1656, 0.173, 0.5794], ["N", 0.3308, 0.5034, 0.5795], ["N", 0.4994, 0.8336, 0.5787], ["N", 0.4974, 0.3381, 0.5794], ["N", 0.6639, 0.6708, 0.5792], ["N", 0.8365, 0.0059, 0.5794], ["N", 0.6652, 0.1682, 0.5771], ["N", 0.8308, 0.505, 0.5776], ["N", 0.9975, 0.8331, 0.5811], ["N", 0.9979, 0.3388, 0.578], ["Ga", 0.1681, 0.6685, 0.5384], ["Ga", 0.333, 0.0012, 0.538], ["Ga", 0.1666, 0.1677, 0.538], ["Ga", 0.3329, 0.5007, 0.5381], ["Ga", 0.4995, 0.8324, 0.5375], ["Ga", 0.4986, 0.3337, 0.5377], ["Ga", 0.6664, 0.6668, 0.5378], ["Ga", 0.834, 0.0005, 0.5377], ["Ga", 0.6666, 0.1665, 0.5365], ["Ga", 0.8337, 0.5012, 0.537], ["Ga", 0.9999, 0.8328, 0.5387], ["Ga", 0.0002, 0.3342, 0.5372], ["N", 0.0, 0.5, 0.5243], ["N", 0.1667, 0.8333, 0.5243], ["N", 0.0, 0.0, 0.5243], ["N", 0.1667, 0.3333, 0.5243], ["N", 0.3333, 0.6667, 0.5243], ["N", 0.3333, 0.1667, 0.5243], ["N", 0.5, 0.5, 0.5243], ["N", 0.6667, 0.8333, 0.5243], ["N", 0.5, 0.0, 0.5243], ["N", 0.6667, 0.3333, 0.5243], ["N", 0.8333, 0.6667, 0.5243], ["N", 0.8333, 0.1667, 0.5243], ["Ga", 0.0, 0.5, 0.483], ["Ga", 0.1667, 0.8333, 0.483], ["Ga", 0.0, 0.0, 0.483], ["Ga", 0.1667, 0.3333, 0.483], ["Ga", 0.3333, 0.6667, 0.483], ["Ga", 0.3333, 0.1667, 0.483], ["Ga", 0.5, 0.5, 0.483], ["Ga", 0.6667, 0.8333, 0.483], ["Ga", 0.5, 0.0, 0.483], ["Ga", 0.6667, 0.3333, 0.483], ["Ga", 0.8333, 0.6667, 0.483], ["Ga", 0.8333, 0.1667, 0.483], ["N", 0.1667, 0.6667, 0.4695], ["N", 0.3333, 1.0, 0.4695], ["N", 0.1667, 0.1667, 0.4695], ["N", 0.3333, 0.5, 0.4695], ["N", 0.5, 0.8333, 0.4695], ["N", 0.5, 0.3333, 0.4695], ["N", 0.6667, 0.6667, 0.4695], ["N", 0.8333, 1.0, 0.4695], ["N", 0.6667, 0.1667, 0.4695], ["N", 0.8333, 0.5, 0.4695], ["N", 0.0, 0.8333, 0.4695], ["N", 1.0, 0.3333, 0.4695], ["Ga", 0.1667, 0.6667, 0.4281], ["Ga", 0.3333, 1.0, 0.4281], ["Ga", 0.1667, 0.1667, 0.4281], ["Ga", 0.3333, 0.5, 0.4281], ["Ga", 0.5, 0.8333, 0.4281], ["Ga", 0.5, 0.3333, 0.4281], ["Ga", 0.6667, 0.6667, 0.4281], ["Ga", 0.8333, 1.0, 0.4281], ["Ga", 0.6667, 0.1667, 0.4281], ["Ga", 0.8333, 0.5, 0.4281], ["Ga", 0.0, 0.8333, 0.4281], ["Ga", 1.0, 0.3333, 0.4281], ["N", 0.0, 0.5, 0.4146], ["N", 0.1667, 0.8333, 0.4146], ["N", 0.0, 0.0, 0.4146], ["N", 0.1667, 0.3333, 0.4146], ["N", 0.3333, 0.6667, 0.4146], ["N", 0.3333, 0.1667, 0.4146], ["N", 0.5, 0.5, 0.4146], ["N", 0.6667, 0.8333, 0.4146], ["N", 0.5, 0.0, 0.4146], ["N", 0.6667, 0.3333, 0.4146], ["N", 0.8333, 0.6667, 0.4146], ["N", 0.8333, 0.1667, 0.4146], ["Ga", 0.0, 0.5, 0.3733], ["Ga", 0.1667, 0.8333, 0.3733], ["Ga", 0.0, 0.0, 0.3733], ["Ga", 0.1667, 0.3333, 0.3733], ["Ga", 0.3333, 0.6667, 0.3733], ["Ga", 0.3333, 0.1667, 0.3733], ["Ga", 0.5, 0.5, 0.3733], ["Ga", 0.6667, 0.8333, 0.3733], ["Ga", 0.5, 0.0, 0.3733], ["Ga", 0.6667, 0.3333, 0.3733], ["Ga", 0.8333, 0.6667, 0.3733], ["Ga", 0.8333, 0.1667, 0.3733], ["N", 0.1667, 0.6667, 0.3597], ["N", 0.3333, 1.0, 0.3597], ["N", 0.1667, 0.1667, 0.3597], ["N", 0.3333, 0.5, 0.3597], ["N", 0.5, 0.8333, 0.3597], ["N", 0.5, 0.3333, 0.3597], ["N", 0.6667, 0.6667, 0.3597], ["N", 0.8333, 1.0, 0.3597], ["N", 0.6667, 0.1667, 0.3597], ["N", 0.8333, 0.5, 0.3597], ["N", 0.0, 0.8333, 0.3597], ["N", 1.0, 0.3333, 0.3597], ["H", 0.3333, 1.0, 0.3382], ["H", 0.1667, 0.1667, 0.3382], ["H", 0.3333, 0.5, 0.3382], ["H", 0.5, 0.8333, 0.3382], ["H", 0.6667, 0.6667, 0.3382], ["H", 0.6667, 0.1667, 0.3382], ["H", 0.8333, 0.5, 0.3382], ["H", 0.0, 0.8333, 0.3382], ["H", 1.0, 0.3333, 0.3382], ["Ga", 0.0045, 0.4982, 0.9997], ["Ga", 0.1706, 0.8383, 0.9985], ["Ga", 0.0047, 0.9986, 0.0017], ["Ga", 0.1706, 0.3319, 0.0034], ["Ga", 0.3374, 0.6708, 0.9967], ["Ga", 0.3343, 0.1603, 0.0005], ["Ga", 0.4983, 0.4929, 0.0008], ["Ga", 0.6683, 0.8319, 0.0019], ["Ga", 0.5048, 0.9968, 0.9991], ["Ga", 0.6712, 0.3339, 0.0007], ["Ga", 0.8391, 0.6634, 0.9978], ["Ga", 0.8386, 0.1659, 0.0035], ["N", 0.1697, 0.6687, 0.0117], ["N", 0.34, 0.9979, 0.0134], ["N", 0.1696, 0.1642, 0.0151], ["N", 0.3361, 0.5042, 0.0133], ["N", 0.5016, 0.8315, 0.0139], ["N", 0.5024, 0.328, 0.0139], ["N", 0.6691, 0.6624, 0.012], ["N", 0.8372, 0.9987, 0.0145], ["N", 0.6704, 0.1662, 0.0134], ["N", 0.8379, 0.4979, 0.0135], ["N", 0.0005, 0.8302, 0.0135], ["N", 0.0031, 0.3327, 0.0148], ["Ga", 0.1678, 0.6676, 0.0538], ["Ga", 0.3341, 0.9994, 0.0546], ["Ga", 0.1671, 0.166, 0.0557], ["Ga", 0.3344, 0.5023, 0.0548], ["Ga", 0.4992, 0.8328, 0.0548], ["Ga", 0.5001, 0.3322, 0.055], ["Ga", 0.6676, 0.6658, 0.0543], ["Ga", 0.8341, 0.9996, 0.0557], ["Ga", 0.6661, 0.1664, 0.055], ["Ga", 0.8343, 0.5001, 0.0547], ["Ga", 0.0, 0.8321, 0.0546], ["Ga", 0.0005, 0.3341, 0.0558], ["N", 0.0, 0.5, 0.0684], ["N", 0.1667, 0.8333, 0.0684], ["N", 0.0, 0.0, 0.0684], ["N", 0.1667, 0.3333, 0.0684], ["N", 0.3333, 0.6667, 0.0684], ["N", 0.3333, 0.1667, 0.0684], ["N", 0.5, 0.5, 0.0684], ["N", 0.6667, 0.8333, 0.0684], ["N", 0.5, 0.0, 0.0684], ["N", 0.6667, 0.3333, 0.0684], ["N", 0.8333, 0.6667, 0.0684], ["N", 0.8333, 0.1667, 0.0684], ["Ga", 0.0, 0.5, 0.1097], ["Ga", 0.1667, 0.8333, 0.1097], ["Ga", 0.0, 0.0, 0.1097], ["Ga", 0.1667, 0.3333, 0.1097], ["Ga", 0.3333, 0.6667, 0.1097], ["Ga", 0.3333, 0.1667, 0.1097], ["Ga", 0.5, 0.5, 0.1097], ["Ga", 0.6667, 0.8333, 0.1097], ["Ga", 0.5, 0.0, 0.1097], ["Ga", 0.6667, 0.3333, 0.1097], ["Ga", 0.8333, 0.6667, 0.1097], ["Ga", 0.8333, 0.1667, 0.1097], ["N", 0.1667, 0.6667, 0.1233], ["N", 0.3333, 1.0, 0.1233], ["N", 0.1667, 0.1667, 0.1233], ["N", 0.3333, 0.5, 0.1233], ["N", 0.5, 0.8333, 0.1233], ["N", 0.5, 0.3333, 0.1233], ["N", 0.6667, 0.6667, 0.1233], ["N", 0.8333, 1.0, 0.1233], ["N", 0.6667, 0.1667, 0.1233], ["N", 0.8333, 0.5, 0.1233], ["N", 0.0, 0.8333, 0.1233], ["N", 1.0, 0.3333, 0.1233], ["Ga", 0.1667, 0.6667, 0.1646], ["Ga", 0.3333, 1.0, 0.1646], ["Ga", 0.1667, 0.1667, 0.1646], ["Ga", 0.3333, 0.5, 0.1646], ["Ga", 0.5, 0.8333, 0.1646], ["Ga", 0.5, 0.3333, 0.1646], ["Ga", 0.6667, 0.6667, 0.1646], ["Ga", 0.8333, 1.0, 0.1646], ["Ga", 0.6667, 0.1667, 0.1646], ["Ga", 0.8333, 0.5, 0.1646], ["Ga", 0.0, 0.8333, 0.1646], ["Ga", 1.0, 0.3333, 0.1646], ["N", 0.0, 0.5, 0.1781], ["N", 0.1667, 0.8333, 0.1781], ["N", 0.0, 0.0, 0.1781], ["N", 0.1667, 0.3333, 0.1781], ["N", 0.3333, 0.6667, 0.1781], ["N", 0.3333, 0.1667, 0.1781], ["N", 0.5, 0.5, 0.1781], ["N", 0.6667, 0.8333, 0.1781], ["N", 0.5, 0.0, 0.1781], ["N", 0.6667, 0.3333, 0.1781], ["N", 0.8333, 0.6667, 0.1781], ["N", 0.8333, 0.1667, 0.1781], ["Ga", 0.0, 0.5, 0.2195], ["Ga", 0.1667, 0.8333, 0.2195], ["Ga", 0.0, 0.0, 0.2195], ["Ga", 0.1667, 0.3333, 0.2195], ["Ga", 0.3333, 0.6667, 0.2195], ["Ga", 0.3333, 0.1667, 0.2195], ["Ga", 0.5, 0.5, 0.2195], ["Ga", 0.6667, 0.8333, 0.2195], ["Ga", 0.5, 0.0, 0.2195], ["Ga", 0.6667, 0.3333, 0.2195], ["Ga", 0.8333, 0.6667, 0.2195], ["Ga", 0.8333, 0.1667, 0.2195], ["N", 0.1667, 0.6667, 0.233], ["N", 0.3333, 1.0, 0.233], ["N", 0.1667, 0.1667, 0.233], ["N", 0.3333, 0.5, 0.233], ["N", 0.5, 0.8333, 0.233], ["N", 0.5, 0.3333, 0.233], ["N", 0.6667, 0.6667, 0.233], ["N", 0.8333, 1.0, 0.233], ["N", 0.6667, 0.1667, 0.233], ["N", 0.8333, 0.5, 0.233], ["N", 0.0, 0.8333, 0.233], ["N", 1.0, 0.3333, 0.233], ["H", 0.3333, 1.0, 0.2545], ["H", 0.1667, 0.1667, 0.2545], ["H", 0.3333, 0.5, 0.2545], ["H", 0.5, 0.8333, 0.2545], ["H", 0.6667, 0.6667, 0.2545], ["H", 0.6667, 0.1667, 0.2545], ["H", 0.8333, 0.5, 0.2545], ["H", 0.0, 0.8333, 0.2545], ["H", 1.0, 0.3333, 0.2545], ["O", 0.7733, 0.0978, 0.8652], ["Al", 0.1876, 0.2932, 0.8982], ["Al", 0.2057, 0.5405, 0.6564], ["O", 0.692, 0.3257, 0.9604], ["O", 0.6303, 0.8959, 0.6801], ["O", 0.8533, 0.1689, 0.9606], ["O", 0.6537, 0.5124, 0.9169], ["O", 0.5487, 0.0115, 0.9607], ["O", 0.0417, 0.8581, 0.9142], ["O", 0.0648, 0.268, 0.7217], ["O", 0.8483, 0.6331, 0.9602], ["O", 0.0328, 0.4092, 0.6746], ["Al", 0.3817, 0.9371, 0.7585], ["O", 0.1329, 0.4717, 0.77], ["Al", 0.6274, 0.5699, 0.6561], ["O", 0.4101, 0.6736, 0.7894], ["O", 0.8574, 0.2653, 0.7622], ["Al", 0.9108, 0.1085, 0.7095], ["O", 0.5277, 0.8897, 0.9065], ["Al", 0.687, 0.1609, 0.7455], ["Al", 0.4779, 0.5809, 0.8112], ["O", 0.6824, 0.3237, 0.6274], ["O", 0.655, 0.6975, 0.7979], ["Al", 0.0139, 0.3649, 0.7449], ["O", 0.2293, 0.9683, 0.7649], ["Al", 0.0229, 0.326, 0.9475], ["O", 0.7203, 0.1804, 0.9128], ["Al", 0.731, 0.7399, 0.7639], ["Al", 0.5646, 0.0063, 0.6968], ["Al", 0.6307, 0.399, 0.7503], ["O", 0.5119, 0.378, 0.7208], ["Al", 0.9828, 0.8561, 0.6983], ["Al", 0.515, 0.5219, 0.931], ["O", 0.1557, 0.5919, 0.8874], ["O", 0.0193, 0.5064, 0.7256], ["Al", 0.0485, 0.8536, 0.778], ["Pr", 0.9184, 0.4511, 0.7998], ["O", 0.8277, 0.1914, 0.6304], ["O", 0.55, 0.6632, 0.8451], ["O", 0.9213, 0.1134, 0.6716], ["O", 0.3099, 0.2022, 0.6321], ["Al", 0.9824, 0.2707, 0.6514], ["O", 0.5457, 0.0044, 0.628], ["O", 0.4087, 0.8956, 0.6736], ["O", 0.6177, 0.1741, 0.6777], ["O", 0.8514, 0.8434, 0.8508], ["O", 0.8883, 0.5024, 0.913], ["O", 0.486, 0.009, 0.7277], ["Al", 0.1302, 0.5872, 0.8501], ["O", 0.6293, 0.7557, 0.7351], ["O", 0.6882, 0.3083, 0.728], ["O", 0.26, 0.4001, 0.869], ["Al", 0.1327, 0.995, 0.941], ["O", 0.2764, 0.743, 0.7461], ["O", 0.7468, 0.0896, 0.718], ["Al", 0.1933, 0.3405, 0.8348], ["Al", 0.7025, 0.8151, 0.828], ["O", 0.7317, 0.2234, 0.8212], ["O", 0.5426, 0.3884, 0.6674], ["Al", 0.5255, 0.8209, 0.9413], ["O", 0.3531, 0.6875, 0.6339], ["O", 0.6666, 0.3711, 0.7846], ["O", 0.4812, 0.5105, 0.6318], ["Al", 0.8201, 0.483, 0.6417], ["O", 0.8362, 0.996, 0.8146], ["Al", 0.6965, 0.0234, 0.8971], ["O", 0.8407, 0.8161, 0.6727], ["Al", 0.7388, 0.0713, 0.8291], ["O", 0.3617, 0.713, 0.9585], ["O", 0.9808, 0.5194, 0.6287], ["O", 0.6828, 0.8693, 0.9634], ["O", 0.14, 0.3667, 0.6309], ["O", 0.2925, 0.1437, 0.9626], ["O", 0.9878, 0.9935, 0.9619], ["Al", 0.3698, 0.3596, 0.6558], ["O", 0.555, 0.6889, 0.9228], ["O", 0.3086, 0.479, 0.6751], ["Pr", 0.8266, 0.7641, 0.8974], ["Al", 0.9922, 0.5385, 0.6905], ["Al", 0.8423, 0.999, 0.9488], ["Al", 0.2328, 0.8461, 0.6656], ["Al", 0.8427, 0.9488, 0.6513], ["O", 0.6771, 0.574, 0.7491], ["O", 0.0095, 0.0182, 0.6326], ["O", 0.3438, 0.8888, 0.7972], ["O", 0.5643, 0.0881, 0.7741], ["O", 0.344, 0.412, 0.9183], ["O", 0.1778, 0.1545, 0.9194], ["Al", 0.0909, 0.6774, 0.741], ["Al", 0.661, 0.1692, 0.6425], ["O", 0.0195, 0.6812, 0.7737], ["O", 0.8127, 0.4716, 0.6789], ["O", 0.9598, 0.5565, 0.8444], ["O", 0.9042, 0.8559, 0.7673], ["O", 0.8113, 0.9699, 0.9131], ["Al", 0.5081, 0.847, 0.6492], ["Al", 0.5847, 0.2063, 0.8016], ["O", 0.0114, 0.7249, 0.7127], ["O", 0.0803, 0.4178, 0.8343], ["O", 0.5874, 0.9014, 0.8263], ["O", 0.4224, 0.1562, 0.8153], ["Al", 0.2899, 0.2877, 0.9472], ["Al", 0.7658, 0.4845, 0.9385], ["Al", 0.2809, 0.0098, 0.8032], ["O", 0.1523, 0.6635, 0.6726], ["O", 0.2042, 0.8925, 0.6318], ["Al", 0.6237, 0.3338, 0.6944], ["O", 0.4596, 0.4361, 0.9637], ["O", 0.0225, 0.4728, 0.9613], ["O", 0.7694, 0.6063, 0.6316], ["Al", 0.1715, 0.0785, 0.6546], ["O", 0.8995, 0.9456, 0.715], ["O", 0.2319, 0.2299, 0.6799], ["Al", 0.5385, 0.5575, 0.7241], ["Al", 0.414, 0.801, 0.8141], ["Pr", 0.3972, 0.6412, 0.8818], ["O", 0.0989, 0.941, 0.8122], ["Pr", 0.1066, 0.6802, 0.929], ["Al", 0.9849, 0.9955, 0.8305], ["O", 0.0948, 0.162, 0.8421], ["O", 0.167, 0.8692, 0.9607], ["O", 0.6796, 0.8547, 0.6312], ["O", 0.1583, 0.3133, 0.9644], ["O", 0.3511, 0.5037, 0.7322], ["Al", 0.6835, 0.17, 0.9481], ["Al", 0.2375, 0.3646, 0.7049], ["Al", 0.7089, 0.8135, 0.7012], ["Pr", 0.8944, 0.3518, 0.8789], ["O", 0.146, 0.9452, 0.6795], ["Al", 0.3006, 0.5991, 0.7593], ["O", 0.3024, 0.707, 0.8414], ["O", 0.6049, 0.6321, 0.6892], ["O", 0.3373, 0.4173, 0.8122], ["O", 0.0426, 0.3088, 0.9116]]}, "structure_after_r2scan": {"lattice_angstrom": [[9.567, 5.524, 0.0], [-9.567, 5.524, 0.0], [0.0, 0.0, 47.337]], "sites_fractional": [["Ga", 0.9979, 0.505, 0.5913], ["Ga", 0.1694, 0.8379, 0.5956], ["Ga", 0.0022, 0.0025, 0.5931], ["Ga", 0.1616, 0.3376, 0.593], ["Ga", 0.3337, 0.6681, 0.5944], ["Ga", 0.3307, 0.1714, 0.594], ["Ga", 0.4959, 0.5027, 0.5935], ["Ga", 0.6677, 0.8378, 0.5923], ["Ga", 0.4988, 0.999, 0.5904], ["Ga", 0.6639, 0.3328, 0.5889], ["Ga", 0.8236, 0.662, 0.5934], ["Ga", 0.8323, 0.1718, 0.5908], ["N", 0.1699, 0.6725, 0.5801], ["N", 0.3339, 0.0063, 0.5796], ["N", 0.1643, 0.1705, 0.5795], ["N", 0.3298, 0.5013, 0.5796], ["N", 0.4984, 0.8313, 0.5788], ["N", 0.4966, 0.336, 0.5795], ["N", 0.6628, 0.6685, 0.5794], ["N", 0.8359, 0.0044, 0.5795], ["N", 0.6647, 0.1659, 0.5772], ["N", 0.8292, 0.5025, 0.5776], ["N", 0.9962, 0.8306, 0.5813], ["N", 0.9974, 0.3374, 0.5781], ["Ga", 0.1681, 0.6684, 0.5386], ["Ga", 0.333, 0.0011, 0.5383], ["Ga", 0.1664, 0.1675, 0.5382], ["Ga", 0.3328, 0.5005, 0.5383], ["Ga", 0.4994, 0.8321, 0.5378], ["Ga", 0.4985, 0.3335, 0.538], ["Ga", 0.6662, 0.6665, 0.5381], ["Ga", 0.834, 0.0005, 0.538], ["Ga", 0.6666, 0.1663, 0.5367], ["Ga", 0.8334, 0.5011, 0.5371], ["Ga", 0.9996, 0.8324, 0.539], ["Ga", 0.0002, 0.3341, 0.5374], ["N", 0.0, 0.5, 0.5243], ["N", 0.1667, 0.8333, 0.5243], ["N", 0.0, 0.0, 0.5243], ["N", 0.1667, 0.3333, 0.5243], ["N", 0.3333, 0.6667, 0.5243], ["N", 0.3333, 0.1667, 0.5243], ["N", 0.5, 0.5, 0.5243], ["N", 0.6667, 0.8333, 0.5243], ["N", 0.5, 0.0, 0.5243], ["N", 0.6667, 0.3333, 0.5243], ["N", 0.8333, 0.6667, 0.5243], ["N", 0.8333, 0.1667, 0.5243], ["Ga", 0.0, 0.5, 0.483], ["Ga", 0.1667, 0.8333, 0.483], ["Ga", 0.0, 0.0, 0.483], ["Ga", 0.1667, 0.3333, 0.483], ["Ga", 0.3333, 0.6667, 0.483], ["Ga", 0.3333, 0.1667, 0.483], ["Ga", 0.5, 0.5, 0.483], ["Ga", 0.6667, 0.8333, 0.483], ["Ga", 0.5, 0.0, 0.483], ["Ga", 0.6667, 0.3333, 0.483], ["Ga", 0.8333, 0.6667, 0.483], ["Ga", 0.8333, 0.1667, 0.483], ["N", 0.1667, 0.6667, 0.4695], ["N", 0.3333, 1.0, 0.4695], ["N", 0.1667, 0.1667, 0.4695], ["N", 0.3333, 0.5, 0.4695], ["N", 0.5, 0.8333, 0.4695], ["N", 0.5, 0.3333, 0.4695], ["N", 0.6667, 0.6667, 0.4695], ["N", 0.8333, 1.0, 0.4695], ["N", 0.6667, 0.1667, 0.4695], ["N", 0.8333, 0.5, 0.4695], ["N", 0.0, 0.8333, 0.4695], ["N", 1.0, 0.3333, 0.4695], ["Ga", 0.1667, 0.6667, 0.4281], ["Ga", 0.3333, 1.0, 0.4281], ["Ga", 0.1667, 0.1667, 0.4281], ["Ga", 0.3333, 0.5, 0.4281], ["Ga", 0.5, 0.8333, 0.4281], ["Ga", 0.5, 0.3333, 0.4281], ["Ga", 0.6667, 0.6667, 0.4281], ["Ga", 0.8333, 1.0, 0.4281], ["Ga", 0.6667, 0.1667, 0.4281], ["Ga", 0.8333, 0.5, 0.4281], ["Ga", 0.0, 0.8333, 0.4281], ["Ga", 1.0, 0.3333, 0.4281], ["N", 0.0, 0.5, 0.4146], ["N", 0.1667, 0.8333, 0.4146], ["N", 0.0, 0.0, 0.4146], ["N", 0.1667, 0.3333, 0.4146], ["N", 0.3333, 0.6667, 0.4146], ["N", 0.3333, 0.1667, 0.4146], ["N", 0.5, 0.5, 0.4146], ["N", 0.6667, 0.8333, 0.4146], ["N", 0.5, 0.0, 0.4146], ["N", 0.6667, 0.3333, 0.4146], ["N", 0.8333, 0.6667, 0.4146], ["N", 0.8333, 0.1667, 0.4146], ["Ga", 0.0, 0.5, 0.3733], ["Ga", 0.1667, 0.8333, 0.3733], ["Ga", 0.0, 0.0, 0.3733], ["Ga", 0.1667, 0.3333, 0.3733], ["Ga", 0.3333, 0.6667, 0.3733], ["Ga", 0.3333, 0.1667, 0.3733], ["Ga", 0.5, 0.5, 0.3733], ["Ga", 0.6667, 0.8333, 0.3733], ["Ga", 0.5, 0.0, 0.3733], ["Ga", 0.6667, 0.3333, 0.3733], ["Ga", 0.8333, 0.6667, 0.3733], ["Ga", 0.8333, 0.1667, 0.3733], ["N", 0.1667, 0.6667, 0.3597], ["N", 0.3333, 1.0, 0.3597], ["N", 0.1667, 0.1667, 0.3597], ["N", 0.3333, 0.5, 0.3597], ["N", 0.5, 0.8333, 0.3597], ["N", 0.5, 0.3333, 0.3597], ["N", 0.6667, 0.6667, 0.3597], ["N", 0.8333, 1.0, 0.3597], ["N", 0.6667, 0.1667, 0.3597], ["N", 0.8333, 0.5, 0.3597], ["N", 0.0, 0.8333, 0.3597], ["N", 1.0, 0.3333, 0.3597], ["H", 0.3333, 1.0, 0.3382], ["H", 0.1667, 0.1667, 0.3382], ["H", 0.3333, 0.5, 0.3382], ["H", 0.5, 0.8333, 0.3382], ["H", 0.6667, 0.6667, 0.3382], ["H", 0.6667, 0.1667, 0.3382], ["H", 0.8333, 0.5, 0.3382], ["H", 0.0, 0.8333, 0.3382], ["H", 1.0, 0.3333, 0.3382], ["Ga", 0.0038, 0.4978, 0.9994], ["Ga", 0.1692, 0.8375, 0.998], ["Ga", 0.0031, 0.9978, 0.0014], ["Ga", 0.169, 0.3312, 0.003], ["Ga", 0.3363, 0.6703, 0.9968], ["Ga", 0.3328, 0.1598, 0.0003], ["Ga", 0.4966, 0.4918, 0.0005], ["Ga", 0.6666, 0.8311, 0.0016], ["Ga", 0.5033, 0.996, 0.999], ["Ga", 0.67, 0.3331, 0.0006], ["Ga", 0.8381, 0.6619, 0.9976], ["Ga", 0.8373, 0.1656, 0.0031], ["N", 0.1688, 0.6684, 0.0117], ["N", 0.3385, 0.9974, 0.0133], ["N", 0.1681, 0.1637, 0.0151], ["N", 0.3347, 0.503, 0.0132], ["N", 0.5009, 0.8312, 0.014], ["N", 0.5013, 0.3273, 0.0138], ["N", 0.6679, 0.6617, 0.0118], ["N", 0.8357, 0.9984, 0.0144], ["N", 0.6695, 0.1656, 0.0135], ["N", 0.837, 0.4967, 0.0136], ["N", 0.9994, 0.8297, 0.0134], ["N", 0.0019, 0.332, 0.0147], ["Ga", 0.1676, 0.6676, 0.0535], ["Ga", 0.3339, 0.9992, 0.0544], ["Ga", 0.1669, 0.166, 0.0555], ["Ga", 0.3341, 0.5021, 0.0545], ["Ga", 0.4991, 0.8329, 0.0547], ["Ga", 0.5, 0.3321, 0.0549], ["Ga", 0.6675, 0.6657, 0.054], ["Ga", 0.8339, 0.9996, 0.0555], ["Ga", 0.6661, 0.1663, 0.0549], ["Ga", 0.8342, 0.5, 0.0545], ["Ga", 0.9999, 0.8321, 0.0544], ["Ga", 0.0003, 0.334, 0.0556], ["N", 0.0, 0.5, 0.0684], ["N", 0.1667, 0.8333, 0.0684], ["N", 0.0, 0.0, 0.0684], ["N", 0.1667, 0.3333, 0.0684], ["N", 0.3333, 0.6667, 0.0684], ["N", 0.3333, 0.1667, 0.0684], ["N", 0.5, 0.5, 0.0684], ["N", 0.6667, 0.8333, 0.0684], ["N", 0.5, 0.0, 0.0684], ["N", 0.6667, 0.3333, 0.0684], ["N", 0.8333, 0.6667, 0.0684], ["N", 0.8333, 0.1667, 0.0684], ["Ga", 0.0, 0.5, 0.1097], ["Ga", 0.1667, 0.8333, 0.1097], ["Ga", 0.0, 0.0, 0.1097], ["Ga", 0.1667, 0.3333, 0.1097], ["Ga", 0.3333, 0.6667, 0.1097], ["Ga", 0.3333, 0.1667, 0.1097], ["Ga", 0.5, 0.5, 0.1097], ["Ga", 0.6667, 0.8333, 0.1097], ["Ga", 0.5, 0.0, 0.1097], ["Ga", 0.6667, 0.3333, 0.1097], ["Ga", 0.8333, 0.6667, 0.1097], ["Ga", 0.8333, 0.1667, 0.1097], ["N", 0.1667, 0.6667, 0.1233], ["N", 0.3333, 1.0, 0.1233], ["N", 0.1667, 0.1667, 0.1233], ["N", 0.3333, 0.5, 0.1233], ["N", 0.5, 0.8333, 0.1233], ["N", 0.5, 0.3333, 0.1233], ["N", 0.6667, 0.6667, 0.1233], ["N", 0.8333, 1.0, 0.1233], ["N", 0.6667, 0.1667, 0.1233], ["N", 0.8333, 0.5, 0.1233], ["N", 0.0, 0.8333, 0.1233], ["N", 1.0, 0.3333, 0.1233], ["Ga", 0.1667, 0.6667, 0.1646], ["Ga", 0.3333, 1.0, 0.1646], ["Ga", 0.1667, 0.1667, 0.1646], ["Ga", 0.3333, 0.5, 0.1646], ["Ga", 0.5, 0.8333, 0.1646], ["Ga", 0.5, 0.3333, 0.1646], ["Ga", 0.6667, 0.6667, 0.1646], ["Ga", 0.8333, 1.0, 0.1646], ["Ga", 0.6667, 0.1667, 0.1646], ["Ga", 0.8333, 0.5, 0.1646], ["Ga", 0.0, 0.8333, 0.1646], ["Ga", 1.0, 0.3333, 0.1646], ["N", 0.0, 0.5, 0.1781], ["N", 0.1667, 0.8333, 0.1781], ["N", 0.0, 0.0, 0.1781], ["N", 0.1667, 0.3333, 0.1781], ["N", 0.3333, 0.6667, 0.1781], ["N", 0.3333, 0.1667, 0.1781], ["N", 0.5, 0.5, 0.1781], ["N", 0.6667, 0.8333, 0.1781], ["N", 0.5, 0.0, 0.1781], ["N", 0.6667, 0.3333, 0.1781], ["N", 0.8333, 0.6667, 0.1781], ["N", 0.8333, 0.1667, 0.1781], ["Ga", 0.0, 0.5, 0.2195], ["Ga", 0.1667, 0.8333, 0.2195], ["Ga", 0.0, 0.0, 0.2195], ["Ga", 0.1667, 0.3333, 0.2195], ["Ga", 0.3333, 0.6667, 0.2195], ["Ga", 0.3333, 0.1667, 0.2195], ["Ga", 0.5, 0.5, 0.2195], ["Ga", 0.6667, 0.8333, 0.2195], ["Ga", 0.5, 0.0, 0.2195], ["Ga", 0.6667, 0.3333, 0.2195], ["Ga", 0.8333, 0.6667, 0.2195], ["Ga", 0.8333, 0.1667, 0.2195], ["N", 0.1667, 0.6667, 0.233], ["N", 0.3333, 1.0, 0.233], ["N", 0.1667, 0.1667, 0.233], ["N", 0.3333, 0.5, 0.233], ["N", 0.5, 0.8333, 0.233], ["N", 0.5, 0.3333, 0.233], ["N", 0.6667, 0.6667, 0.233], ["N", 0.8333, 1.0, 0.233], ["N", 0.6667, 0.1667, 0.233], ["N", 0.8333, 0.5, 0.233], ["N", 0.0, 0.8333, 0.233], ["N", 1.0, 0.3333, 0.233], ["H", 0.3333, 1.0, 0.2545], ["H", 0.1667, 0.1667, 0.2545], ["H", 0.3333, 0.5, 0.2545], ["H", 0.5, 0.8333, 0.2545], ["H", 0.6667, 0.6667, 0.2545], ["H", 0.6667, 0.1667, 0.2545], ["H", 0.8333, 0.5, 0.2545], ["H", 0.0, 0.8333, 0.2545], ["H", 1.0, 0.3333, 0.2545], ["O", 0.768, 0.0936, 0.8649], ["Al", 0.1821, 0.2866, 0.8976], ["Al", 0.204, 0.5344, 0.6575], ["O", 0.6875, 0.323, 0.9604], ["O", 0.6258, 0.8885, 0.6805], ["O", 0.8505, 0.1681, 0.9605], ["O", 0.6501, 0.5119, 0.9169], ["O", 0.5457, 0.0105, 0.9608], ["O", 0.0293, 0.8495, 0.9146], ["O", 0.061, 0.26, 0.722], ["O", 0.8464, 0.6269, 0.9603], ["O", 0.0287, 0.4039, 0.6744], ["Al", 0.3758, 0.9292, 0.7587], ["O", 0.1265, 0.4648, 0.7709], ["Al", 0.6229, 0.5627, 0.6567], ["O", 0.404, 0.6668, 0.79], ["O", 0.8536, 0.2574, 0.7625], ["Al", 0.9059, 0.1006, 0.7103], ["O", 0.5224, 0.8862, 0.9063], ["Al", 0.684, 0.1552, 0.7459], ["Al", 0.4715, 0.5742, 0.8118], ["O", 0.6814, 0.3184, 0.6276], ["O", 0.6483, 0.6901, 0.7984], ["Al", 0.0102, 0.3571, 0.7454], ["O", 0.2226, 0.9598, 0.765], ["Al", 0.0201, 0.3259, 0.9468], ["O", 0.7159, 0.1767, 0.9126], ["Al", 0.724, 0.732, 0.7644], ["Al", 0.5616, 0.0002, 0.6974], ["Al", 0.6255, 0.3918, 0.7504], ["O", 0.5068, 0.3707, 0.7208], ["Al", 0.9778, 0.8469, 0.6988], ["Al", 0.5091, 0.518, 0.9307], ["O", 0.1519, 0.5896, 0.8877], ["O", 0.0159, 0.4981, 0.7259], ["Al", 0.042, 0.8447, 0.7783], ["Pr", 0.9142, 0.443, 0.7999], ["O", 0.828, 0.1884, 0.6307], ["O", 0.5424, 0.659, 0.8455], ["O", 0.9173, 0.1059, 0.6722], ["O", 0.3062, 0.1958, 0.6324], ["Al", 0.9816, 0.2637, 0.6521], ["O", 0.5457, 0.0006, 0.6282], ["O", 0.406, 0.8916, 0.6736], ["O", 0.6157, 0.1682, 0.6781], ["O", 0.8436, 0.8376, 0.8508], ["O", 0.8802, 0.491, 0.9132], ["O", 0.4786, 0.9996, 0.7278], ["Al", 0.1243, 0.5812, 0.8504], ["O", 0.6234, 0.7484, 0.7355], ["O", 0.6835, 0.3013, 0.7283], ["O", 0.2573, 0.3958, 0.869], ["Al", 0.1256, 0.9888, 0.9405], ["O", 0.2706, 0.7342, 0.7467], ["O", 0.7418, 0.0823, 0.7184], ["Al", 0.188, 0.3339, 0.8351], ["Al", 0.6957, 0.8098, 0.828], ["O", 0.7279, 0.2196, 0.8214], ["O", 0.5391, 0.3811, 0.6675], ["Al", 0.5219, 0.8168, 0.9408], ["O", 0.3515, 0.6824, 0.6344], ["O", 0.6632, 0.3642, 0.7846], ["O", 0.4771, 0.5035, 0.6323], ["Al", 0.8174, 0.4783, 0.6421], ["O", 0.8316, 0.9911, 0.8145], ["Al", 0.6902, 0.0201, 0.8967], ["O", 0.8378, 0.8079, 0.6729], ["Al", 0.734, 0.0665, 0.8288], ["O", 0.3615, 0.7099, 0.9587], ["O", 0.9781, 0.5195, 0.6287], ["O", 0.6796, 0.867, 0.9631], ["O", 0.1381, 0.3609, 0.6313], ["O", 0.2871, 0.1406, 0.9628], ["O", 0.9831, 0.9909, 0.9619], ["Al", 0.3657, 0.352, 0.6563], ["O", 0.5509, 0.6853, 0.922], ["O", 0.3043, 0.4695, 0.6759], ["Pr", 0.8116, 0.7601, 0.8971], ["Al", 0.9892, 0.5335, 0.691], ["Al", 0.839, 0.9981, 0.9485], ["Al", 0.2296, 0.8399, 0.6662], ["Al", 0.8407, 0.9417, 0.652], ["O", 0.6693, 0.5658, 0.7497], ["O", 0.007, 0.0121, 0.633], ["O", 0.3377, 0.8819, 0.7974], ["O", 0.5597, 0.0817, 0.7742], ["O", 0.3383, 0.4074, 0.9182], ["O", 0.1732, 0.1491, 0.9191], ["Al", 0.0857, 0.6683, 0.7416], ["Al", 0.661, 0.1648, 0.6431], ["O", 0.014, 0.6719, 0.7743], ["O", 0.8098, 0.466, 0.6792], ["O", 0.9531, 0.547, 0.845], ["O", 0.8976, 0.8458, 0.7674], ["O", 0.805, 0.9667, 0.9129], ["Al", 0.5053, 0.8426, 0.6498], ["Al", 0.5799, 0.2004, 0.8017], ["O", 0.0064, 0.7151, 0.713], ["O", 0.073, 0.4094, 0.8352], ["O", 0.5822, 0.8971, 0.8261], ["O", 0.4171, 0.149, 0.8154], ["Al", 0.284, 0.2828, 0.9469], ["Al", 0.7602, 0.48, 0.9382], ["Al", 0.2754, 0.0031, 0.8031], ["O", 0.1511, 0.6577, 0.6732], ["O", 0.202, 0.8883, 0.6323], ["Al", 0.6189, 0.3266, 0.6949], ["O", 0.4552, 0.4339, 0.9636], ["O", 0.0229, 0.4736, 0.9611], ["O", 0.7642, 0.5996, 0.6318], ["Al", 0.1693, 0.0709, 0.6552], ["O", 0.894, 0.9371, 0.7152], ["O", 0.229, 0.2208, 0.6803], ["Al", 0.533, 0.5505, 0.7247], ["Al", 0.4082, 0.7948, 0.8144], ["Pr", 0.3892, 0.6351, 0.882], ["O", 0.0929, 0.9346, 0.8123], ["Pr", 0.093, 0.6746, 0.928], ["Al", 0.9793, 0.9897, 0.8306], ["O", 0.0893, 0.1552, 0.843], ["O", 0.1626, 0.8656, 0.9603], ["O", 0.6795, 0.8515, 0.6314], ["O", 0.1532, 0.31, 0.9641], ["O", 0.3454, 0.4948, 0.733], ["Al", 0.6788, 0.1679, 0.9476], ["Al", 0.2352, 0.3548, 0.7059], ["Al", 0.7038, 0.8057, 0.7017], ["Pr", 0.8896, 0.3454, 0.878], ["O", 0.1412, 0.9368, 0.68], ["Al", 0.2949, 0.5912, 0.76], ["O", 0.2963, 0.7003, 0.8417], ["O", 0.6012, 0.625, 0.6897], ["O", 0.3317, 0.4098, 0.8124], ["O", 0.0375, 0.3036, 0.911]]}, "definitions": "The barrier for holes is the channel's valence edge less the insulator's, and that for electrons is the insulator's conduction edge less the channel's. By our own rule, the glass's valence edge passes over one filled level for every 20 anions, which in oxides usually puts it 0.2 to 0.7 eV under the highest, and with nitrogen can put it further. Its conduction edge passes over up to as many empty levels that are spread over fewer than ten atoms.", "run_times": ["r²SCAN and HSE06 on the channel's crystal in our DFT code (4 atoms): 11 s on 16 vCPUs (Intel Xeon).", "melt, quench and vibrations of the glass with PET-MAD, 6 runs (120 atoms): 2,309 to 3,077 s each on 4 vCPUs (AMD EPYC).", "r²SCAN relaxation of the glass in our DFT code, 6 runs (120 atoms): 86 to 641 s each on 16 vCPUs (AMD EPYC, Intel Xeon).", "levels of the glass in our DFT code, once with HSE06 and twice with dielectric-dependent PBE0, 6 runs (120 atoms): 146 to 392 s each on 16 vCPUs (AMD EPYC, Intel Xeon).", "melt and quench of the insulator on the channel with PET-MAD, 10 runs (302 atoms): 837 to 2,326 s each on 16 vCPUs (AMD EPYC, Intel Xeon).", "r²SCAN relaxation of the stack in our DFT code, 10 runs (392 atoms): 402 to 1,560 s each on 16 vCPUs (AMD EPYC, Intel Xeon)."]}